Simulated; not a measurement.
{"formula": "Ti2Ga", "space_group": "P6_3/mmc", "property": "relaxed structure and ground state", "method": {"name": "r²SCAN", "program": "ABINIT 10.8.3", "in_general": "The crystal is relaxed with density functional theory in ABINIT, a plane-wave PAW code, using r²SCAN, a meta-GGA functional, with spin. DFT starts from a learned potential's guess (PET-MAD or PET-OMat) where that lies near the starting structure, and from the starting structure too where the guess goes far. A few collinear magnetic orders are tried wherever a moment survives, and the relaxation keeps the starting symmetry unless such an order lowers it. All this is at 0 K, for perfectly ordered crystals, without zero-point energy, spin–orbit coupling, a Hubbard U or long-range dispersion forces. ABINIT's PAW files are the JTH set, which was made with PBE."}, "caution": "Some of these results are doubtful; see the notes after them.", "structure": {"cell": {"a": 4.526, "c": 5.481}, "sites": [["Ti", "2a", 0, 0, 0], ["Ti", "2c", "1/3", "2/3", 0.25], ["Ga", "2d", "1/3", "2/3", 0.75]], "relaxed_in": "r²SCAN", "starting_structure": "a measured one from the Crystallography Open Database", "before_relaxation": {"space_group": "P6_3/mmc", "cell": {"a": 4.51, "c": 5.5}, "sites": [["Ti", "2a", 0, 0, 0], ["Ti", "2c", "1/3", "2/3", 0.25], ["Ga", "2d", "1/3", "2/3", 0.75]]}}, "values": {"volume_Å3_per_atom": 16.2, "density_g_per_cm3": 5.65, "formation_energy_eV_per_atom": -0.461, "band_gap_eV": 0.0, "magnetic_order": "ferromagnetic", "net_spin_moment_μB_per_formula_unit": 0.74, "largest_atomic_spin_moment_μB": 1.08}, "measured": ["Measured at an unlisted temperature: a = 4.510 Å and c = 5.500 Å (Poroshkovaya Metallurgiya, page 90, 1983; COD 1522382). The relaxed volume is 0.4% larger."], "notes_on_the_results": {"notes": ["Relaxed Ti₂Ga: space group P6_3/mmc, 6 atoms in the primitive cell, 16.20 Å³ per atom, 5.65 g/cm³", "Neighbours: Ti1 has 8 Ti (2 at 2.74 and 6 at 2.95 Å) and 6 Ga at 2.95 Å. Ti2 has 5 Ga (3 at 2.61 and 2 at 2.74 Å) and 6 Ti at 2.95 Å. Ga has 11 Ti (3 at 2.61, 2 at 2.74 and 6 at 2.95 Å). The shortest Ga–Ga distance is 3.79 Å.", "Formation energy: −0.461 eV per atom, from ω-Ti (space group P6/mmm, lower in r²SCAN than its usual form) and α-Ga (space group Cmce).", "Magnetism: ferromagnetic, with a net moment of 0.74 μB per formula unit (μ₀M = 0.178 T). The moments within atomic spheres, whose radii are about 0.4 of each atom's shortest bond and so grow with it, are Ti1 1.08 and −0.28; Ti2 0.16 μB. The opposed moments on Ti are too small to count in the order's name, and over 0.5 μB they would make it ferrimagnetic.", "This is the lowest state found from nine collinear starts. On the structure relaxed from parallel spins, rougher runs with fewer k-points give the states these energies in meV per magnetic atom, by the share of pairs that are opposed: parallel (0.2 to 1.0 μB on only half of the Ti), −40; all of Ti1–Ti1 at 2.72 Å and 2/3 at 4.52 Å (0.5 μB on only half of the Ti), −9.8; parallel on Ti1 with the smaller Ti1 opposed (0.2 μB on only 1/4 of the Ti), −6.7; parallel (0.3 μB on Ti), 0. With each relaxed and with the full k-points, the best other state lies 44 meV per magnetic atom higher. The list leaves out further states, from −4.2 up. The atoms that count as magnetic here are 1/4 of the Ti.", "This order shifts atoms by up to 0.05 Å, which is averaged out in the structure above.", "Band gap (r²SCAN): none, so it is a metal. The density of states at the Fermi level, averaged over about 0.1 eV, is 0.71 per eV per atom. Its spin polarisation is 25%, in favour of the majority spin."]}, "run_times": {"this_calculation": ["ABINIT, r²SCAN single point, 16 runs: from 71 s (6 atoms, 294 k-points, light settings) to 58 min (6 atoms, 800 k-points, spin-polarised) on 16 vCPUs, summing to 4.6 h.", "The learned potential PET-OMat, finite-difference Hessian to precondition DFT's relaxation, 6 runs: from 8 s to 10 s (both of those: 6 atoms) on 4 vCPUs, summing to 52 s.", "ABINIT, r²SCAN relaxation, 6 runs (spin-polarised): from 7.9 min (6 atoms, 294 k-points, 2 steps) to 46 min (6 atoms, 294 k-points, 3 steps) on 16 vCPUs (AMD EPYC), summing to 2.4 h.", "ABINIT, r²SCAN relaxation, with its SCF unconverged, 2 runs (6 atoms, 800 k-points, spin-polarised): 2.9 to 3.0 h each on 16 vCPUs (AMD EPYC).", "ABINIT, check of an input that wasn't run, unfinished: 1 s on 16 vCPUs (AMD EPYC).", "ABINIT, r²SCAN single point with band energies, 2 runs (6 atoms, 800 k-points, bands at 131 k-points, spin-polarised): 17 to 38 min each on 16 vCPUs (AMD EPYC).", "Together these used 220 vCPU-hours."]}}